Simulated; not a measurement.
{"material": "RuAl(110) on HfO₂(110) (polar orthorhombic hafnia structure)", "family": "metal films on oxides and halides", "design": {"metal": "RuAl(110)", "substrate": "o-HfO2(110)"}, "interface": "RuAl(110) on HfO₂(110) (polar orthorhombic hafnia structure)", "metal_structure": "caesium chloride", "model": "A clean film on a clean face, at 0 K. It is strained to a common cell with at least six of its atoms to a layer, and never to a smaller one or a multiple of that, even where the two lattices match, so it usually meets the face at many different sites. The work of adhesion is the work to part them, or twice the metal's surface energy if that is less. The contact angle follows from it by the Young–Dupré equation.", "method": "r²SCAN+rVV10 with PAW at 450 eV, in the DFT code. The learned potential PET-MAD searched for the face's reconstruction and the film's placing, and DFT relaxed the lowest that it found, with the ceramic's lower half held and the film's outer layers rigid. There is no dipole correction. Each material's crystal and surface energy, and an insulator's band edges, were calculated once beforehand, and aren't among this design's timed runs.", "check_against_measurements": {"summary": "The work of adhesion was compared with published wetting, mostly read at second hand (Harding 1970, Ogino 1973, Li 1992, Gladkikh 2015, and others). Nearly all is of liquid drops, whose works were divided by 0.78, the median ratio of the liquids' measured tensions to the calculated surface energies. On 46 pairs, changes were 0.73 J/m² off, against 0.84 for predicting none, but changes of substrate alone were no better than predicting none, and Fe, Co and Ni on silica came out about 1 J/m² too low. So the least change is supported only for a change of metal. A single contact angle, fitted to all pairs, does better, at 0.60. Pairs that reacted in the laboratory were left out, though some are allowed here, such as Ti on MgO. The angle was not scored, and the height and the barrier are unchecked. Three pairs that were found later, on Y₂O₃ and BaTiO₃, were missed by 0.4 to 0.6 J/m², and leave those figures nearly as they are. Only 16 of the listed crystals were compared, so the rest are unchecked, as are films of Sb, Bi and compounds.", "properties": {"work of adhesion": {"bar": "missed, with an error in a change of 0.73 J/m² where at most 0.45 was allowed, and 73% of signs right where 80% were needed", "least_change_taken_as_resolved": "0.8 J/m²"}}, "failed": {"a work of adhesion's change between two substrates": "an error in a change of 0.68 J/m², against a bar of 0.45 and 0.60 for predicting no change"}}, "warnings": ["The film is perfectly ordered, and none of its elements is let gather at a face. Its contact angle is only formal."], "work_of_adhesion_J_per_m2": 1.86, "work_to_part_J_per_m2": 1.86, "work_to_part_before_sides_relax_J_per_m2": 2.53, "work_to_part_by_PET_MAD_J_per_m2": 1.47, "given_back_as_sides_relax_J_per_m2": {"film": 0.22, "ceramic": 0.45}, "contact_angle_degrees": 108, "metal_surface_energy_J_per_m2": 2.7, "ceramic_surface_energy_mean_of_both_faces_J_per_m2": 2.02, "first_layer_above_highest_ceramic_atom_angstrom": 2.1, "first_layer_to_nearest_ceramic_atom": {"Al–O": {"least_angstrom": 1.88, "mean_angstrom": 2.71, "film_atoms": 3, "film_atoms_near_the_least": 1, "near_means_within_angstrom": 0.35}, "Al–Hf": {"least_angstrom": 2.89, "mean_angstrom": 3.07, "film_atoms": 3, "film_atoms_near_the_least": 3, "near_means_within_angstrom": 0.35}, "Ru–O": {"least_angstrom": 2.11, "mean_angstrom": 2.52, "film_atoms": 3, "film_atoms_near_the_least": 2, "near_means_within_angstrom": 0.35}, "Ru–Hf": {"least_angstrom": 2.77, "mean_angstrom": 3.13, "film_atoms": 3, "film_atoms_near_the_least": 2, "near_means_within_angstrom": 0.35}}, "in_the_top_angstrom_of_a_cell_of_the_bare_face": "4 O and 2 Hf", "area_angstrom2": 36.6, "film_principal_strains": [-0.006, -0.0216], "angle_as_laid_between_film_shortest_in_plane_bond_and_face_shortest_repeat_degrees": 0.0, "k_mesh": [5, 4, 1], "electron_barrier_with_HSE06_edges_eV": 2.92, "ceramic_HSE06_gap_on_its_mesh_eV": 6.14, "barrier_range_over_the_middle_atoms_eV": 0.41, "barrier_definition": "The bulk's HSE06 conduction edge, lined up on the electrostatic potential at the slab's middle atoms, less the slab's r²SCAN+rVV10 Fermi level. The range is the span of those atoms' line-ups. That span is between single sites of a thin, relaxed slab, and isn't the mean's error. In 173 test designs the innermost atoms alone moved the mean by at most about 0.25 eV.", "bulk_HSE06_and_r2SCAN_edges_seconds_on_16_CPUs": 103, "crystals": ["HfO₂ is indexed in Pca21, with a = 5.230 Å, b = 5.018 Å, c = 5.045 Å, as DFT relaxed it. It started from the Materials Project's entry mp-685097, which PET-MAD relaxed first.", "RuAl is indexed in Pm-3m, with a = 2.977 Å, as DFT relaxed it. It started from the Crystallography Open Database's entry 1527371, which PET-MAD relaxed first."], "structure_relaxed_by_PET_MAD": {"cell_angstrom": [[0.0, 5.045, 0.0], [-7.248, 0.0, 0.0], [0.0, 0.0, 28.89]], "elements": ["O", "O", "O", "Hf", "Hf", "O", "O", "Hf", "Hf", "O", "O", "O", "O", "O", "O", "Hf", "Hf", "O", "O", "Hf", "Hf", "O", "O", "O", "O", "O", "O", "Hf", "Hf", "O", "O", "Hf", "Hf", "O", "O", "O", "Al", "Al", "Al", "Ru", "Ru", "Ru", "Al", "Al", "Al", "Ru", "Ru", "Ru", "Al", "Al", "Al", "Ru", "Ru", "Ru", "Al", "Al", "Al", "Ru", "Ru", "Ru"], "positions_angstrom": [[-2.454, 1.201, 5.5], [-6.848, 3.395, 5.515], [-2.361, 3.814, 5.672], [-4.039, 0.007, 5.947], [-0.706, 4.972, 5.973], [-5.944, 0.827, 6.04], [-4.441, 3.233, 6.796], [-2.484, 2.509, 7.228], [-6.286, 2.542, 7.247], [-0.796, 1.267, 7.596], [-3.631, 0.718, 7.706], [-0.757, 3.81, 7.702], [-5.897, 1.255, 9.059], [-3.083, 3.217, 9.101], [-5.81, 3.787, 9.154], [-0.362, 0.016, 9.394], [-4.152, 5.023, 9.566], [-2.184, 0.693, 9.977], [-0.678, 3.224, 10.429], [-5.983, 2.514, 10.849], [-2.496, 2.517, 10.99], [-4.321, 1.247, 11.251], [-7.039, 0.714, 11.305], [-4.215, 3.764, 11.321], [-2.148, 1.26, 12.709], [-6.527, 3.25, 12.731], [-2.041, 3.769, 12.782], [-3.85, -0.04, 13.037], [-0.37, 5.026, 13.132], [-5.642, 0.666, 13.705], [-4.158, 3.175, 14.124], [-2.22, 2.459, 14.458], [-6.049, 2.503, 14.588], [-0.532, 1.308, 14.77], [-3.109, 0.561, 14.892], [-0.501, 3.802, 14.917], [-7.719, 4.05, 16.804], [-5.307, 5.798, 17.13], [-10.095, 7.533, 17.273], [-7.717, 6.552, 16.934], [-5.223, 3.267, 17.089], [-10.2, 5.019, 16.856], [-8.908, 5.78, 19.108], [-6.5, 7.441, 19.138], [-11.289, 4.124, 19.194], [-6.508, 4.92, 19.135], [-11.325, 6.622, 19.198], [-8.86, 3.282, 19.165], [-7.684, 4.098, 21.285], [-5.268, 5.78, 21.285], [-10.1, 7.462, 21.285], [-7.684, 6.621, 21.285], [-5.268, 3.258, 21.285], [-10.1, 4.939, 21.285], [-8.892, 5.78, 23.39], [-6.476, 7.462, 23.39], [-11.308, 4.098, 23.39], [-6.476, 4.939, 23.39], [-11.308, 6.621, 23.39], [-8.892, 3.258, 23.39]]}, "structure_relaxed_by_DFT": {"cell_angstrom": [[0.0, 5.045, 0.0], [-7.248, 0.0, 0.0], [0.0, 0.0, 28.89]], "elements": ["O", "O", "O", "Hf", "Hf", "O", "O", "Hf", "Hf", "O", "O", "O", "O", "O", "O", "Hf", "Hf", "O", "O", "Hf", "Hf", "O", "O", "O", "O", "O", "O", "Hf", "Hf", "O", "O", "Hf", "Hf", "O", "O", "O", "Al", "Al", "Al", "Ru", "Ru", "Ru", "Al", "Al", "Al", "Ru", "Ru", "Ru", "Al", "Al", "Al", "Ru", "Ru", "Ru", "Al", "Al", "Al", "Ru", "Ru", "Ru"], "positions_angstrom": [[-2.454, 1.201, 5.5], [-6.848, 3.395, 5.515], [-2.361, 3.814, 5.672], [-4.039, 0.007, 5.947], [-0.706, 4.972, 5.973], [-5.944, 0.827, 6.04], [-4.441, 3.233, 6.796], [-2.484, 2.509, 7.228], [-6.286, 2.542, 7.247], [-0.796, 1.267, 7.596], [-3.631, 0.718, 7.706], [-0.757, 3.81, 7.702], [-5.897, 1.255, 9.059], [-3.083, 3.217, 9.101], [-5.81, 3.787, 9.154], [-0.362, 0.016, 9.394], [-4.152, 5.023, 9.566], [-2.184, 0.693, 9.977], [-0.678, 3.207, 10.397], [-5.986, 2.517, 10.852], [-2.493, 2.526, 10.991], [-4.324, 1.251, 11.24], [-7.024, 0.698, 11.292], [-4.219, 3.768, 11.307], [-2.14, 1.258, 12.676], [-6.539, 3.245, 12.712], [-2.028, 3.767, 12.747], [-3.846, -0.035, 13.02], [-0.378, 5.032, 13.126], [-5.636, 0.644, 13.709], [-4.153, 3.142, 14.03], [-2.226, 2.458, 14.431], [-6.035, 2.5, 14.566], [-0.526, 1.316, 14.726], [-3.088, 0.554, 14.854], [-0.514, 3.803, 14.898], [-7.69, 4.044, 16.764], [-5.296, 5.822, 17.114], [-10.072, 7.486, 17.261], [-7.713, 6.552, 16.933], [-5.188, 3.29, 17.085], [-10.2, 4.937, 16.854], [-8.891, 5.763, 19.101], [-6.477, 7.418, 19.134], [-11.261, 4.092, 19.21], [-6.492, 4.899, 19.114], [-11.305, 6.59, 19.184], [-8.83, 3.27, 19.145], [-7.664, 4.088, 21.261], [-5.248, 5.769, 21.261], [-10.08, 7.451, 21.261], [-7.664, 6.61, 21.261], [-5.248, 3.247, 21.261], [-10.08, 4.929, 21.261], [-8.872, 5.769, 23.366], [-6.456, 7.451, 23.366], [-11.288, 4.088, 23.366], [-6.456, 4.929, 23.366], [-11.288, 6.61, 23.366], [-8.872, 3.247, 23.366]]}, "run_times": ["search of a film's placings with PET-MAD (60 atoms): 48 s on 16 vCPUs (AMD EPYC).", "r²SCAN+rVV10 relaxation of a slab, 5 runs (24 to 60 atoms): 61 to 184 s each on 16 vCPUs (AMD EPYC, Intel Xeon).", "r²SCAN+rVV10 levels of a slab (60 atoms): 36 s on 16 vCPUs (AMD EPYC)."]}